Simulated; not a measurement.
{"formula": "Ba3ScB9O18", "space_group": "P6_3/m", "property": "large polarons", "method": {"name": "r²SCAN, by Fröhlich's model and Feynman's solution of it, from the band masses, the Born charges and the vibrations at Γ", "program": "dft", "known_error": "In our tests on six simple semiconductors and halides, the electrons' coupling lay within 20% of the value that follows from measurements in five (listed by Devreese, arXiv:cond-mat/0004497) and was half of it in CuCl (whose measured phonon we took from memory), and holes, edges of d or f bands and compounds of Pb, Bi or Po weren't tested."}, "notes": ["The remaining notes are on the crystal's structure and ground state.", "The gap in r²SCAN is typically 20 to 30% too narrow, by our tests."], "caution": "Some of these results are doubtful; see the notes after them.", "structure": {"cell": {"a": 7.165, "c": 16.418}, "sites": [["Ba", "2a", 0, 0, 0.25], ["Ba", "4f", "1/3", "2/3", 0.1268], ["Sc", "2b", 0, 0, 0], ["B", "6h", 0.4947, 0.115, 0.25], ["B", "12i", 0.1691, 0.4447, 0.5787], ["O", "6h", 0.0844, 0.4163, 0.25], ["O", "6h", 0.4564, 0.2894, 0.25], ["O", "12i", 0.012, 0.2413, 0.5781], ["O", "12i", 0.1199, 0.6116, 0.5785]], "relaxed_in": "r²SCAN", "starting_structure": "a calculated one from the Materials Project"}, "values": {"electron_frohlich_coupling": null, "electron_polaron_binding_meV": null, "electron_polaron_mass_m_e": null, "hole_frohlich_coupling": null, "hole_polaron_binding_meV": null, "hole_polaron_mass_m_e": null, "mean_longitudinal_polar_phonon_meV": null}, "ground_state": {"method": "r²SCAN", "program": "dft", "energy_above_hull_meV_per_atom": 1, "magnetic_order": "none"}, "notes_on_the_results": {"notes": ["A vibration at Γ is imaginary, at 36i cm⁻¹, so the crystal would distort. That vibration's kinetic energy is 83% Ba and 14% O. The model can't be solved with that vibration. ε∞, which doesn't depend on the vibrations, is 2.92."]}, "run_times": {"this_property": ["r²SCAN DFPT Γ-point phonons, permittivity and Born charges with their ground state (62 atoms, 32 k-points, further k-points of its own for the field's response): 5.8 min on 16 vCPUs (AMD EPYC).", "r²SCAN single point with band energies, 4 runs (62 atoms, 32 k-points): from 9 s (bands at 7 k-points) to 78 s (bands at 70 k-points) on 16 vCPUs, summing to 2.5 min.", "Together these used 2.2 vCPU-hours."]}}